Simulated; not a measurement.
{"formula": "CaIn2S4", "space_group": "Cccm", "property": "point defect", "of": {"defect": "Sn on In's site"}, "method": {"name": "DD-RSH-CAM supercell at one k-point, with the atoms held where r²SCAN left them after a search in PBEsol, and corrected for its size", "program": "VASP 6.6.1, with our DFT code for the band gap and the permittivities, and pydefect 0.10.1 for the correction", "known_error": "Seventeen donors' levels were 0.19 eV from measured ones on average, but the six deeper than 0.1 eV were 0.4 off and the worst 1.7."}, "notes": ["Charges from +1 to −1 were calculated, in a supercell of 56 atoms whose images lie 12.1 Å apart. There, at one mean-value k-point, away from Γ, VASP relaxed eleven defect structures with PBEsol, and then, with r²SCAN, the best at each charge that the defect held. A relaxation stops, often at its first step in the second functional, once it is predicted to gain under 4 meV more in the first or 8 meV in the second, and that gain is counted. One that runs out of steps may have up to 50 meV left. The size correction (after Kumagai and Oba) uses a static permittivity of 10.2 to 14.9 by axis.", "Only the nearest neighbours are listed, so longer bonds may be left out.", "The remaining notes are on the crystal's structure and ground state.", "The gap in r²SCAN is typically 20 to 30% too narrow, by our tests."], "values": {"host_band_gap_eV": 3.59, "stable_charges": [1, -1], "further_charges_may_be_stable": true, "transition_levels": [{"charges": "+1/-1", "above_valence_band_eV": 2.64, "below_conduction_band_eV": 0.95}]}, "structure": {"cell": {"a": 6.544, "b": 10.208, "c": 10.259}, "sites": [["Ca", "4a", 0, 0, 0.25], ["In", "8l", 0.0036, 0.2813, 0], ["S", "8k", 0.25, 0.25, 0.1818], ["S", "8l", 0.2117, 0.9292, 0]], "relaxed_in": "r²SCAN", "starting_structure": "a calculated one from the Open Quantum Materials Database"}, "ground_state": {"method": "r²SCAN", "program": "our DFT code", "energy_above_hull_meV_per_atom": 41, "magnetic_order": "none"}, "notes_on_the_results": {"notes": ["VASP then ran DD-RSH-CAM on three of the defect's structures and on the perfect cell, with the atoms held. Those are the states that were stable in r²SCAN or might become so, and the hybrid hasn't tested any other charge. The valence-band top is the perfect cell's highest level, moved by r²SCAN's step from its k-point to the true top, and the gap of 3.6 eV is DD-RSH-CAM's by our DFT code. DD-RSH-CAM's share of exact exchange falls from 100% at short range to 18% at long range, which is the inverse of the crystal's electronic permittivity, and is half way between at 0.4 Å.", "As the Fermi level rises through the gap, the defect's charge goes from +1 to −1. (+1/−1) lies 2.64 eV above the valence-band top and 0.95 eV below the conduction-band bottom. It takes more than one electron at once, but there the charge 0 lies 0.02 eV higher, so near that a negative U isn't shown.", "Counting from the valence-band top, the study from r²SCAN's energies, in HSE06's gap of 3.1 eV, has (+1/0) at 2.20 eV; (0/−1) at 2.26 eV. That puts (+1/0) 0.91 eV and (0/−1) 0.85 eV below HSE06's conduction-band bottom.", "At a charge of +1, it has 4 S at 2.38 to 2.47 Å, where In had 4 S at 2.43 to 2.57 Å. At a charge of −1, it has 5 S at 2.73 to 3.13 Å and 1 In at 3.28 Å, where In had 4 S at 2.43 to 2.57 Å and 1 In at 3.29 Å, and lies 0.3 Å off the site."]}, "run_times": {"this_property": ["Our DFT code, r²SCAN DFPT permittivity and Born charges with their ground state (14 atoms, 48 k-points, further k-points of its own for the field's response): 19 s on 16 vCPUs (AMD EPYC).", "Our DFT code, RPA@r²SCAN dielectric matrix at one q-point with its ground state (14 atoms, 3 k-points, 1,429 empty bands, 150 eV screening cutoff): 50 s on 16 vCPUs (Intel Xeon).", "Our DFT code, DD-RSH-CAM single point (14 atoms, 32 k-points): 80 s on 16 vCPUs (Intel Xeon).", "Our DFT code, DD-RSH-CAM's screened stand-in single point with band energies (14 atoms, 32 k-points, bands at 4 k-points): 1.7 min on 16 vCPUs (Intel Xeon).", "Our DFT code, r²SCAN single point (14 atoms, 32 k-points): 16 s on 4 vCPUs (Intel Xeon).", "Our DFT code, HSE06 single point with band energies (14 atoms, 32 k-points, bands at 4 k-points): 4.3 min on 16 vCPUs (Intel Xeon).", "Our DFT code, r²SCAN single point with band energies (14 atoms, 75 k-points, bands at 4 k-points): 28 s on 4 vCPUs (Intel Xeon).", "Our DFT code, r²SCAN DFPT Γ-point phonons, permittivity and Born charges with their ground state (14 atoms, 48 k-points, further k-points of its own for the field's response): 32 s on 16 vCPUs (AMD EPYC).", "pydefect, finite-size charge corrections, 12 runs: 2 to 3 s each on 4 vCPUs, summing to 25 s.", "Its runs, timed or not, include those on the perfect crystal, and the semilocal search for the defect's structures."]}}